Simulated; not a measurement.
{"formula": "C3H5KO4", "space_group": "P2_1/c", "property": "spin–orbit splittings at the band edges", "method": {"name": "r²SCAN with spin–orbit coupling", "program": "dft", "known_error": "In our tests on 11 semiconductors with no atom heavier than tellurium, r²SCAN's split-off energies were typically 5% under the measured ones (in Carrier and Wei, arXiv:cond-mat/0403409), while its gaps are usually too narrow, and its spin splittings have had only one test against measurement (Sakano et al., arXiv:1205.3005)."}, "notes": ["The bands, and so the gap, were made self-consistent with spin–orbit coupling, with no atom moved.", "The crystal has an inversion, which with time reversal keeps every level twofold, so no band's spins are split.", "Coordinates of k are in the reciprocal axes of the conventional cell.", "The remaining notes are on the crystal's structure and ground state.", "The gap in r²SCAN+rVV10 is typically 20 to 30% too narrow, by our tests."], "caution": "The crystal's structure or ground state is in some doubt; see the notes after the results.", "structure": {"cell": {"a": 4.683, "b": 10.43, "c": 10.642, "beta": 105.01}, "sites": [["K", "4e", 0.2084, 0.0076, 0.3542], ["H", "4e", 0.0549, 0.2315, 0.7767], ["H", "4e", 0.1814, 0.04, 0.9742], ["H", "4e", 0.2641, 0.7415, 0.0785], ["H", "4e", 0.376, 0.079, 0.856], ["H", "4e", 0.3699, 0.6461, 0.4156], ["C", "4e", 0.2538, 0.1187, 0.9223], ["C", "4e", 0.2847, 0.2311, 0.6072], ["C", "4e", 0.4591, 0.2057, 0.0209], ["O", "4e", 0.0033, 0.6836, 0.6512], ["O", "4e", 0.1657, 0.1919, 0.1704], ["O", "4e", 0.2693, 0.1114, 0.6097], ["O", "4e", 0.4075, 0.6987, 0.0397]], "relaxed_in": "r²SCAN+rVV10", "starting_structure": "a measured one from the Crystallography Open Database"}, "values": {"r²SCAN_gap_without_the_coupling_eV": 5.65, "r²SCAN_gap_with_the_coupling_eV": 5.65, "valence_top_at": "near k = (0.08, 0, 0)", "conduction_bottom_at": "near k = (0.5, 0.33, 0)", "valence_spin_splitting_meV": 0, "valence_spin_splitting_coefficient_α_eV_Å": 0, "conduction_spin_splitting_meV": 0, "conduction_spin_splitting_coefficient_α_eV_Å": 0}, "ground_state": {"method": "r²SCAN+rVV10", "program": "dft", "energy_above_hull_meV_per_atom": 143, "magnetic_order": "none"}, "notes_on_the_results": {"notes": ["Without the coupling, neither edge is a threefold level that lies clear of the other bands, so no split-off energy is given.", "The remaining notes are on the crystal's structure and ground state.", "Its volume ends 5% smaller than in the measured structure from which it began."]}, "run_times": {"this_property": ["r²SCAN single point, 2 runs (52 atoms): 13 s (20 k-points) and 15 s (84 k-points) on 16 vCPUs (AMD EPYC).", "r²SCAN single point with band energies, 3 runs (52 atoms, 20 k-points): from 12 s (bands at 30 k-points) to 18 s (bands at 74 k-points) on 16 vCPUs (AMD EPYC), summing to 43 s.", "r²SCAN+SOC single point with band energies (52 atoms, 20 k-points, with a search for the band edges over many further k-points): 32 s on 16 vCPUs (AMD EPYC).", "Together these used 27 vCPU-minutes."]}}